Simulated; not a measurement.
{"formula": "ZnGaON", "space_group": "Pmc2_1", "property": "Raman spectrum", "method": {"name": "harmonic modes at Γ, from force constants, Born charges and Raman tensors by perturbation theory in r²SCAN, with Placzek's formula for a powder's areas at 532 nm and 300 K, off resonance", "program": "The DFT code, with our own scripts for the modes, their symmetries and their areas", "known_error": "In our tests on 40 insulators, half of 110 measured Raman lines were met within 1.4%, and nine in ten within 7%; the line of largest area was the one that is measured strongest in 8 of 10 crystals (whose spectra we took from memory), and no efficiency was set against a measured one."}, "notes": ["Strongest means of largest area. Widths aren't calculated, and a narrow line may stand taller.", "Only a few kinds of bond are examined in naming a mode's motion, so it may also stretch others.", "Stability away from Γ wasn't calculated.", "The remaining notes are on the crystal's structure and ground state.", "The gap of an oxide of Zn, Cd, In or tetravalent Sn in r²SCAN is often half the real one."], "caution": "Some of these results are doubtful; see the notes after them.", "values": {"lines_allowed_by_symmetry": 21, "strongest_line_cm-1": 272, "strongest_line_percent_of_area": 61, "strongest_line_efficiency_1e-9_per_cm_per_sr": 470, "total_efficiency_1e-9_per_cm_per_sr": 780, "lines": [{"frequency_cm-1": 110, "symmetry": "A2", "area_percent_of_strongest": "<1", "kinetic_energy_and_motion": "Zn 84%"}, {"frequency_cm-1": 112, "symmetry": "A1", "area_percent_of_strongest": 4, "kinetic_energy_and_motion": "Zn 58%, Ga 30%"}, {"frequency_cm-1": 121, "symmetry": "A2", "area_percent_of_strongest": "<1", "kinetic_energy_and_motion": "Ga 86%"}, {"frequency_cm-1": 145, "symmetry": "B2", "area_percent_of_strongest": "<1", "kinetic_energy_and_motion": "Zn 74%, Ga 21%"}, {"frequency_cm-1": 162, "symmetry": "B1", "area_percent_of_strongest": "<1", "kinetic_energy_and_motion": "Zn 47%, Ga 45%"}, {"frequency_cm-1": 186, "symmetry": "A1", "area_percent_of_strongest": 12, "kinetic_energy_and_motion": "Zn 51%, Ga 42%"}, {"frequency_cm-1": 247, "symmetry": "B2", "area_percent_of_strongest": "<1", "kinetic_energy_and_motion": "Zn 53%, Ga 39%"}, {"frequency_cm-1": 272, "symmetry": "A1", "area_percent_of_strongest": 100, "kinetic_energy_and_motion": "Ga 49%, Zn 46%"}, {"frequency_cm-1": 301, "symmetry": "B2", "area_percent_of_strongest": "<1", "kinetic_energy_and_motion": "Ga 61%, Zn 30%"}, {"frequency_cm-1": 370, "symmetry": "A1", "area_percent_of_strongest": 4, "kinetic_energy_and_motion": "O 86%"}, {"frequency_cm-1": 407, "symmetry": "B2", "area_percent_of_strongest": "<1", "kinetic_energy_and_motion": "O 86%"}, {"frequency_cm-1": 414, "symmetry": "B1", "area_percent_of_strongest": "<1", "kinetic_energy_and_motion": "O 81%"}, {"frequency_cm-1": 422, "symmetry": "A2", "area_percent_of_strongest": "<1", "kinetic_energy_and_motion": "O 89%"}, {"frequency_cm-1": 444, "symmetry": "B2", "area_percent_of_strongest": "<1", "kinetic_energy_and_motion": "O 81%"}, {"frequency_cm-1": 457, "symmetry": "A1", "area_percent_of_strongest": 4, "kinetic_energy_and_motion": "O 73%, Ga 15%"}, {"frequency_cm-1": 546, "symmetry": "A2", "area_percent_of_strongest": 7, "kinetic_energy_and_motion": "N 87%; stretches Zn–N"}, {"frequency_cm-1": 569, "symmetry": "B1", "area_percent_of_strongest": "<1", "kinetic_energy_and_motion": "N 83%; stretches Zn–N"}, {"frequency_cm-1": 615, "symmetry": "A1", "area_percent_of_strongest": 19, "kinetic_energy_and_motion": "N 82%, O 16%; stretches Ga–N and Zn–N"}, {"frequency_cm-1": 637, "symmetry": "B2", "area_percent_of_strongest": 4, "kinetic_energy_and_motion": "N 82%; stretches Ga–N"}, {"frequency_cm-1": 689, "symmetry": "A1", "area_percent_of_strongest": 5, "kinetic_energy_and_motion": "N 87%; stretches Ga–N"}, {"frequency_cm-1": 714, "symmetry": "B2", "area_percent_of_strongest": 1, "kinetic_energy_and_motion": "N 93%; stretches Ga–N"}], "optical_modes_by_where_symmetry_allows_them": {"Raman": "4A2", "Raman and infrared": "7A1 + 3B1 + 7B2"}, "mean_electronic_permittivity": 5.06}, "structure": {"cell": {"a": 3.227, "b": 5.541, "c": 5.229}, "sites": [["Zn", "2a", 0, 0.175, 0], ["Ga", "2b", 0.5, 0.3482, 0.4839], ["O", "2a", 0, 0.1805, 0.6009], ["N", "2b", 0.5, 0.3368, 0.1234]], "relaxed_in": "r²SCAN", "starting_structure": "a calculated one from the Materials Project"}, "ground_state": {"method": "r²SCAN", "program": "dft", "energy_above_hull_meV_per_atom": 76, "magnetic_order": "none"}, "notes_on_the_results": {"notes": ["In the vibration at 272 cm⁻¹, with the largest move of an atom taken as 0.1 Å, the first-order changes of length include +0.03 to +0.05 Å for Ga–N (1.89 Å long), +0.06 Å for Zn–N (1.96 Å long), −0.02 Å for Ga–O (1.96 Å long) and −0.12 to −0.07 Å for Zn–O (2.04 to 2.09 Å long, and changing most at 2.04).", "With a least direct gap of only 0.83 eV in r²SCAN, the Raman strengths are rough, and in our test a gap of 1.2 eV gave ZnO the wrong strongest line. They grow fast as a gap narrows, so any error in the gap shows in them, and a laser of 2.33 eV that is near the real gap, or above it, gives other strengths, by resonance.", "Polar modes are given at their transverse frequencies, with only the Raman area that is scattered within about 15 cm⁻¹ of those. Their longitudinal and oblique waves scatter at other frequencies, up to 751 cm⁻¹, and are left out of the lines, the total and the shares.", "The remaining notes are on the crystal's structure and ground state.", "The crystal lies 76 meV per atom above another structure of this formula, one from our own calculations in space group P3m1."]}, "run_times": {"this_property": ["r²SCAN DFPT Γ-point phonons, permittivity and Born charges with their ground state (8 atoms, 224 k-points, further k-points of its own for the field's response): 95 s on 4 vCPUs (Intel Xeon 6975P-C).", "r²SCAN DFPT Raman tensors and χ⁽²⁾ with their ground state (8 atoms, 140 k-points, 832-point k-mesh for the density and further k-points of its own for the field's response): 3.9 min on 16 vCPUs (Intel Xeon).", "Together these used 68 vCPU-minutes."]}}